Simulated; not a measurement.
{"conductor": "RuAl (CsCl type)", "boundary": "Σ5 (210)[001] symmetric tilt boundary", "disorientation_deg": 36.9, "guest": "Mo in place of Al", "series": ["The resistance that guests add to the Σ5 (210)[001] symmetric tilt boundary of RuAl (CsCl type)", "The resistance that Mo adds to conductors' grain boundaries"], "method": "Landauer transmission at zero bias between two semi-infinite perfect crystals, from plane-wave PAW DFT in our DFT code, in r²SCAN, PBEsol and LAK (the meta-GGA of Lebeda, Aschebrock and Kümmel), all on one structure. The junction's potential comes from a slab of 158 atoms, with about 15 Å or more of each crystal, k-points that span 38 Å or more, a Gaussian smearing of 0.1 eV and no search for lower electronic states. Each crystal's potential comes from a bulk run of its own. The plane waves fade out smoothly around 450 eV in r²SCAN, 360 eV in PBEsol and 570 eV in LAK. The conductance per area, G, is averaged over the electrons' energies at 300 K, with the atoms at rest, and is summed over 473 inequivalent k-points in r²SCAN, which the program refined. With G₁ and G₂ the perfect crystals' ballistic conductances, the specific resistance is 1/G − (1/G₁ + 1/G₂)/2, a formula that takes the arriving electrons' directions to be randomised. 1 fΩ m² is 10⁻¹⁵ Ω m². Those sizes and methods are of the cell with 2.51 guests per nm². The clean boundary has the same cutoffs, in its own repeat.", "structure_found_by": "The clean boundary is flat, ordered and at 0 K. 1,671 trials on interatomic potentials, ranked by the learned potential PET-MAD, proposed its forms, at the crystal's own composition. r²SCAN relaxed the best in a periodic bicrystal, whose boundaries are about 12 Å apart, and this is the lowest that ended soundly, or the simplest that ties with it. It was then set between two perfect crystals at r²SCAN's lattice, which were held at the offset of that bicrystal's grains, and r²SCAN relaxed the 24 Å between them again, in a slab with about 7 Å or more of each. At 0.84 guests per nm², a learned potential proposed the guest's sites, r²SCAN relaxed 7 of them, and the lowest sound one was taken. Each denser cell starts from that site in a smaller repeat, with no new search, so it needn't be the lowest form at its coverage, and whether it would form wasn't calculated. Every cell was relaxed as a bicrystal with guests at one of its two boundaries, whose grains could part and slide, and then between perfect crystals as the clean one was. The guests are an ordered array, and not a random one. The dilute guest had no moment over 0.1 μB, so no cell has spin.", "tests": "On 15 ordered grain boundaries in 11 conductors, 25 Å of each crystal in the slab changed the resistance by at most 0.5%. Relaxing a region about 10 Å thicker around each of those boundaries changed its resistance by at most 2%. As a second code, SIESTA with TBtrans repeated 200 of our smaller ordered boundaries in PBEsol, on the same structures and by the same formula. Of those, 95 had a guest, and 183 were drawn at random. It gave no result on 2 more. Our DFT code's whole resistance differed from SIESTA's by a median 1.3%, and by at most 20%. In seven null tests, in which the guest was the host's own atom in a shaken supercell, the resistance came within 1.5% of the clean boundary's, and our margin for a real change is twice that. Without the refined run, what the guests add in the main method moved by a median 0.2% of the clean boundary's resistance, and by at most 3%, in 51 cells of 19 cases. A null test at copper's coherent twin was then 3.6% off, so without that run the margin is 7% at a boundary that reflects under a tenth.", "lab_check": "We found no usable measurement of what a known amount of an impurity adds to a boundary's resistance. On elemental metals' clean boundaries this method missed its lab check, as in earlier studies, since real polycrystals resisted up to several times as much.", "the_dilute_site": {"about": "In r²SCAN, PBEsol and RPBE, on r²SCAN's structures, scaled to each method's lattice, at a fixed length and at 0 K. A negative energy favours the boundary over the guest's lowest such site in the bulk. In 20 tests, twice the area moved such an energy by about 0.04 eV on average (3 to 6% of the mean size), and by 0.2 eV at most. The lab check above isn't of these energies.", "sort": "in place of Al", "distance_from_the_boundary's_plane_A": 1.97, "segregation_energy_eV": {"r²SCAN": -0.01, "PBEsol": -0.1, "RPBE": -0.05}}, "by_coverage": [{"guests_per_nm2": 0.84, "guests'_spacing_along_their_rows_and_between_those_A": [8.9, 13.3], "doubts": ["Some of these results are doubtful; see the notes after them."], "results": {"r²SCAN": {"specific_resistance_fOhm_m2": 1.94, "conductance_per_fOhm_m2": 0.372, "perfect_crystal's_ballistic_conductance_per_fOhm_m2": 1.34, "percent_of_channels_reflected": 72.2, "program's_estimate_of_the_k_sum's_error_in_the_conductance_percent": 0.8}, "PBEsol": {"specific_resistance_fOhm_m2": 1.82, "conductance_per_fOhm_m2": 0.3899, "perfect_crystal's_ballistic_conductance_per_fOhm_m2": 1.34, "percent_of_channels_reflected": 70.8, "program's_estimate_of_the_k_sum's_error_in_the_conductance_percent": 0.8}, "LAK": {"specific_resistance_fOhm_m2": 2.1, "conductance_per_fOhm_m2": 0.3511, "perfect_crystal's_ballistic_conductance_per_fOhm_m2": 1.33, "percent_of_channels_reflected": 73.6, "program's_estimate_of_the_k_sum's_error_in_the_conductance_percent": 0.7}}, "clean_boundary's_specific_resistance_fOhm_m2": {"r²SCAN": 1.81, "PBEsol": 1.7, "LAK": 1.95}, "added_resistance_fOhm_m2": {"r²SCAN": 0.13, "PBEsol": 0.12, "LAK": 0.15}, "added_as_percent_of_the_clean": {"r²SCAN": 7, "PBEsol": 7, "LAK": 8}, "agreement": "All 3 methods with a value have it raise the resistance, by 7% to 8%.", "in_r²SCAN": {"guest's_neighbours_within_1.25_times_its_shortest_bonds_A": {"Ru": [2.55, 2.55, 2.65, 2.65, 2.69, 2.69, 2.7, 2.93, 2.93], "Al": [2.86, 2.98, 2.98, 3.1]}, "widening_over_the_clean_boundary_A": 0.02, "grains'_slide_from_the_start_A": 0.01, "largest_change_in_a_distance_under_3.5_A_from_the_start_A": 0.01, "guest's_Bader_charge_e": "left out, as the program doubted its basins"}, "notes_on_the_results": {"doubts": ["In r²SCAN and PBEsol and LAK this cell or the clean one lacks the second, refined self-consistent run, so their difference is less sure.", "In the transmission's longer slab r²SCAN leaves a force of 0.16 eV/Å on a relaxed atom."]}}, {"guests_per_nm2": 2.51, "guests'_spacing_along_their_rows_and_between_those_A": [3.0, 13.4], "doubts": ["Some of these results are doubtful; see the notes after them."], "results": {"r²SCAN": {"specific_resistance_fOhm_m2": 2.23, "conductance_per_fOhm_m2": 0.3362, "perfect_crystal's_ballistic_conductance_per_fOhm_m2": 1.34, "percent_of_channels_reflected": 74.9, "program's_estimate_of_the_k_sum's_error_in_the_conductance_percent": 0.6}, "PBEsol": {"specific_resistance_fOhm_m2": 2.04, "conductance_per_fOhm_m2": 0.3587, "perfect_crystal's_ballistic_conductance_per_fOhm_m2": 1.34, "percent_of_channels_reflected": 73.2, "program's_estimate_of_the_k_sum's_error_in_the_conductance_percent": 0.8}, "LAK": {"specific_resistance_fOhm_m2": 2.48, "conductance_per_fOhm_m2": 0.3093, "perfect_crystal's_ballistic_conductance_per_fOhm_m2": 1.33, "percent_of_channels_reflected": 76.8, "program's_estimate_of_the_k_sum's_error_in_the_conductance_percent": 0.6}}, "clean_boundary's_specific_resistance_fOhm_m2": {"r²SCAN": 1.81, "PBEsol": 1.7, "LAK": 1.95}, "added_resistance_fOhm_m2": {"r²SCAN": 0.42, "PBEsol": 0.34, "LAK": 0.53}, "added_as_percent_of_the_clean": {"r²SCAN": 23, "PBEsol": 20, "LAK": 27}, "agreement": "All 3 methods with a value have it raise the resistance, by 20% to 27%.", "in_r²SCAN": {"guest's_neighbours_within_1.25_times_its_shortest_bonds_A": {"Ru": [2.58, 2.58, 2.6, 2.69, 2.69, 2.71, 2.71, 2.85, 2.85], "Al": [2.88, 3.17], "Mo": [2.98, 2.98]}, "widening_over_the_clean_boundary_A": 0.04, "grains'_slide_from_the_start_A": 0.05, "largest_change_in_a_distance_under_3.5_A_from_the_start_A": 0.1, "guest's_Bader_charge_e": "left out, as the program doubted its basins"}, "notes_on_the_results": {"doubts": ["In r²SCAN and PBEsol and LAK this cell or the clean one lacks the second, refined self-consistent run, so their difference is less sure.", "In the transmission's longer slab r²SCAN leaves a force of 0.16 eV/Å on a relaxed atom."]}}], "the_boundary": {"about": "In r²SCAN, for the clean boundary in the periodic bicrystal. A bond joins unlike atoms within 3.23 Å. An atom is disturbed if its neighbours lie, as a root mean square, over a tenth of the shortest bond from their places in either grain.", "lattice_constants_A": [2.983, 2.983, 2.983], "energy_J_m2": 1.198, "excess_volume_A3_per_A2": 0.22, "repeat's_area_A2": 39.8, "the_boundary's_plane_is": "no mirror or glide plane", "disturbed_atoms_per_nm2": 40.2, "net_bonds_missing_per_nm2": 15.1, "shortest_distances_A": {"bicrystal": {"Al–Al": 2.62, "Al–Ru": 2.42, "Ru–Ru": 2.56}, "bulk": {"Al–Al": 2.98, "Al–Ru": 2.58, "Ru–Ru": 2.98}}}, "structure_at_2.51_guests_per_nm2": {"guest's_place_among_the_atoms_between_counted_from_0": 29, "repeat_in_the_plane_A": [[2.983, 0.0, 0.0], [0.0, 13.3405, 0.0]], "lower_crystal": {"fills_the_heights_below_A": -0.254, "vectors_A": [[2.983, 0.0, 0.0], [0.0, 6.6703, 0.0], [0.0, -2.6681, 1.3341]], "atoms_A": [["Ru", 0.001, 6.478, 6.082], ["Al", 1.493, 5.811, 8.084]]}, "atoms_between_A": [["Al", 1.493, 8.48, 0.077], ["Al", 1.493, 1.806, 0.079], ["Ru", 0.001, 3.806, 0.739], ["Ru", 0.001, 10.479, 0.743], ["Al", 1.493, 5.813, 1.411], ["Al", 1.493, 12.477, 1.42], ["Ru", 0.001, 1.138, 2.082], ["Ru", 0.001, 7.815, 2.076], ["Al", 1.493, 3.147, 2.741], ["Al", 1.493, 9.82, 2.742], ["Ru", 0.001, 11.816, 3.43], ["Ru", 0.001, 5.152, 3.41], ["Al", 1.493, 0.474, 4.1], ["Al", 1.493, 7.165, 4.067], ["Ru", 0.001, 9.179, 4.751], ["Ru", 0.001, 2.484, 4.737], ["Al", 1.493, 11.146, 5.463], ["Al", 1.493, 4.481, 5.415], ["Ru", 0.001, 6.517, 6.068], ["Ru", 0.001, 13.13, 6.102], ["Al", 1.492, 8.52, 6.705], ["Al", 1.493, 1.8, 6.723], ["Ru", 0.001, 3.775, 7.421], ["Ru", 0.001, 10.424, 7.553], ["Al", 1.493, 5.736, 7.96], ["Al", 1.493, 12.481, 8.075], ["Ru", 0.001, 1.173, 8.754], ["Ru", 0.001, 7.74, 8.753], ["Al", 1.493, 3.127, 9.469], ["Mo", 1.493, 9.64, 9.672], ["Ru", 0.001, 5.234, 9.976], ["Ru", 0.001, 11.845, 10.088], ["Al", 1.493, 0.601, 10.618], ["Ru", 1.492, 7.284, 10.78], ["Ru", 0.001, 2.503, 11.769], ["Al", 1.493, 4.575, 11.814], ["Al", 1.493, 11.405, 11.949], ["Ru", 0.001, 9.409, 12.088], ["Al", 1.492, 7.582, 13.216], ["Al", 1.492, 0.915, 13.207], ["Ru", 0.001, 5.506, 13.553], ["Ru", 0.001, 12.209, 13.689], ["Al", 1.492, 3.534, 14.33], ["Al", 1.492, 10.167, 14.341], ["Ru", 0.001, 8.222, 15.054], ["Ru", 0.001, 1.588, 15.022], ["Al", 1.492, 6.199, 15.655], ["Al", 1.492, 12.909, 15.71], ["Ru", 0.001, 4.246, 16.311], ["Ru", 0.001, 10.904, 16.33], ["Al", 1.492, 8.923, 17.044], ["Al", 1.493, 2.263, 17.027], ["Ru", 0.001, 6.907, 17.671], ["Ru", 0.001, 0.256, 17.686], ["Al", 1.492, 4.908, 18.324], ["Al", 1.492, 11.584, 18.328], ["Ru", 0.001, 9.588, 19.026], ["Ru", 0.001, 2.921, 19.017], ["Al", 1.492, 7.573, 19.674], ["Al", 1.492, 0.908, 19.681], ["Ru", 0.001, 12.242, 20.343], ["Ru", 0.001, 5.571, 20.343], ["Al", 1.492, 10.244, 21.029], ["Al", 1.492, 3.573, 21.025], ["Ru", 0.001, 1.566, 21.682], ["Ru", 0.001, 8.235, 21.679], ["Al", 1.492, 12.901, 22.344], ["Al", 1.492, 6.231, 22.345], ["Ru", 0.001, 4.23, 23.029], ["Ru", 0.001, 10.9, 23.031]], "upper_crystal": {"fills_the_heights_above_A": 23.348, "vectors_A": [[-2.983, 0.0, 0.0], [0.0, -6.6703, 0.0], [0.0, 2.6681, 1.3341]], "atoms_A": [["Ru", 2.984, 1.567, 15.01], ["Al", 1.492, 2.235, 17.011]]}}, "notes_on_the_results": {"doubts": ["In r²SCAN the guest hardly binds to this boundary, if at all, so it wouldn't gather there. Its site lies 2.0 Å from the plane."]}, "run_times": ["r²SCAN relaxation between two leads, in our DFT code (110 atoms): 31 s on one H200.", "r²SCAN relaxation of a bicrystal and its third vector, in our DFT code, 2 runs (204 atoms): 55 to 188 s each on 32 vCPUs (AMD EPYC).", "r²SCAN relaxation between two leads, in our DFT code, 2 runs (110 to 330 atoms): 112 to 711 s each on 32 vCPUs (AMD EPYC).", "r²SCAN transmission in our DFT code (474 atoms): 773 s on one H100.", "PBEsol transmission in our DFT code (474 atoms): 480 s on one H100.", "LAK transmission in our DFT code (474 atoms): 2,301 s on one H100.", "r²SCAN transmission in our DFT code, 2 runs (158 atoms): 1,518 to 1,881 s each on 32 vCPUs (Intel Xeon).", "PBEsol transmission in our DFT code, 2 runs (158 atoms): 1,040 to 1,074 s each on 32 vCPUs (AMD EPYC, AMD EPYC 9755).", "LAK transmission in our DFT code, 2 runs (158 atoms): 971 to 1,845 s each on 32 vCPUs (AMD EPYC, Intel Xeon).", "r²SCAN relaxation of a bicrystal and its third vector, in our DFT code, 2 runs (68 atoms): 99 to 128 s each on 16 vCPUs (Intel Xeon 6975P-C, Intel Xeon Platinum 8488C)."]}